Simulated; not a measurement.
{"formula": "CaCo(SO4)2", "space_group": "C2/m", "property": "relaxed structure and formation energy", "method": {"name": "r²SCAN+U (U = 2.3 eV on Co)", "program": "dft", "known_error": "On oxides and halides with a U in our tests, it missed measured formation enthalpies by 0.03 eV per atom and volumes by 1% on average. Its competing phases and elements may have used one too. Put on one zero, their energies agreed within 0.13 meV per atom in nine of ten, but about one magnetic run in fifty ended in another state."}, "notes": ["A learned potential took the relaxation's first steps, and DFT finished it. No distortion of lower symmetry was looked for, except any that an order of spins or orbitals brings, so the crystal may be unstable against one.", "The hull is built from a list of measured and predicted phases of these elements, in the same method. Most of those were relaxed by a learned potential and then loosely by DFT, which in a few left the potential's cell as it was.", "The energies of the metals with a U, and of O₂, F₂ and Cl₂, each have a shift that is fitted to measured formation enthalpies.", "A label such as O1 counts that element's sites, in the structure's order.", "Through its 6 O, Ca shares edges with 2 Co, and corners with 6 S. Through its 6 O, Co shares edges with 2 Ca, and corners with 6 S. Through its 4 O, S shares corners with 3 Ca and 3 Co.", "The formation energy is relative to fcc Ca, Co's fitted energy, orthorhombic S₈ and O₂'s fitted energy.", "Our list of phases has no other structure of this formula, so none was compared.", "Its gap is called direct or indirect in the zone of the magnetic cell, which is twice as large as the crystal's primitive cell and folds its bands.", "In our tests on oxides, the gap in r²SCAN with a U missed measured ones by 0.5 eV on average, and was about as often too wide as too narrow.", "r²SCAN+U can choose the wrong magnetic order, or give one to a crystal that really has none."], "caution": "Some of these results are doubtful; see the notes after them.", "structure": {"cell": {"a": 8.007, "b": 5.241, "c": 7.084, "beta": 92.75}, "sites": [["Ca", "2a", 0, 0, 0], ["Co", "2c", 0, 0, 0.5], ["S", "4i", 0.3626, 0, 0.7297], ["O", "4i", 0.248, 0, 0.5631], ["O", "4i", 0.2797, 0, 0.9103], ["O", "8j", 0.0294, 0.2675, 0.2745]], "relaxed_in": "r²SCAN+U (U = 2.3 eV on Co)", "before_relaxation": {"source": "a calculated one from the Alexandria database", "space_group": "C2/m", "cell": {"a": 8.161, "b": 5.283, "c": 7.162, "beta": 92.4}, "sites": [["Ca", "2a", 0, 0, 0], ["Co", "2c", 0, 0, 0.5], ["S", "4i", 0.3573, 0, 0.7304], ["O", "4i", 0.2435, 0, 0.5658], ["O", "4i", 0.2758, 0, 0.9108], ["O", "8j", 0.0357, 0.2678, 0.2746]]}}, "values": {"formation_energy_eV_per_atom": -2.005, "energy_above_hull_meV_per_atom": 17, "band_gap_eV": 3.83, "gap_is_direct": true, "least_direct_gap_eV": 3.83, "density_g_per_cm3": 3.26, "volume_Å3_per_atom": 12.37, "magnetic_order": "antiferromagnetic", "kind_of_order_is_decided_in_this_method": true, "net_moment_μB_per_formula_unit": 0.0, "dimensions_of_bonding": 3, "is_polar": false, "nearest_neighbours_Å": {"S–O": 1.46, "Co–O": 2.01, "Ca–O": 2.36}, "neighbours": {"Ca": "6 O (2 at 2.36 and 4 at 2.40 Å) [CaO₆ octahedron, angles 72 to 108°; 4 more O at 3.21 Å]", "Co": "6 O (2 at 2.01 and 4 at 2.15 Å) [CoO₆ octahedron, angles 82 to 98°]", "S": "4 O (1 at 1.46, 1 at 1.47 and 2 at 1.50 Å)", "O1": "1 S at 1.46 Å and 1 Co at 2.01 Å (S–O–Co 139°)", "O2": "1 S at 1.47 Å and 1 Ca at 2.36 Å", "O3": "1 S at 1.50 Å, 1 Co at 2.15 Å and 1 Ca at 2.40 Å"}, "shortest_distances_of_other_pairs_Å": {"Ca–Co": 3.54}, "lowest_mixture_of_other_formulas": [{"formula": "CaSO4", "space_group": "Cmcm", "share_of_atoms": 0.5, "formation_energy_eV_per_atom": -2.49, "structure_is_from": "the Materials Project"}, {"formula": "CoSO4", "space_group": "Cmcm", "share_of_atoms": 0.5, "formation_energy_eV_per_atom": -1.553, "structure_is_from": "the Materials Project"}], "energy_above_that_mixture_meV_per_atom": 17}, "notes_on_the_results": {"notes": ["Occupations of the d shells' natural orbitals, out of 1 for each spin, with U = 2.3 eV on Co: Co, majority 1.00 × 3, 0.99 × 2 and minority 1.00, 0.99, 0.10, 0.08, 0.04.", "The electrons with a U may settle in several states, and this is the lowest that a search found in this cell."]}, "run_times": {"relaxation_and_ground_state": ["The learned potential PET-OMat, first guess at the structure, which DFT may not use (12 atoms): 12 s on 4 vCPUs (Intel Xeon).", "r²SCAN+U single point, 12 runs: from 9 s (12 atoms, 48 k-points, light settings) to 20 s (24 atoms, 24 k-points, spin-polarised, light settings) on 4 vCPUs (AMD EPYC), summing to 2.9 min.", "r²SCAN+U single point, 7 runs (spin-polarised): from 8 s (24 atoms, 24 k-points, light settings) to 33 s (24 atoms, 144 k-points) on 16 vCPUs, summing to 1.7 min.", "r²SCAN+U search for the lowest filling of the orbitals, 2 runs (spin-polarised, light settings): 15 s (24 atoms, 12 k-points) and 24 s (12 atoms, 18 k-points) on 4 vCPUs (AMD EPYC).", "r²SCAN+U relaxation (12 atoms, 60 k-points, spin-polarised, 7 steps): 15 s on 16 vCPUs (AMD EPYC).", "r²SCAN+U single point with band energies, 2 runs (24 atoms, 144 k-points, spin-polarised): 38 s (bands at 29 k-points) and 59 s (bands at 148 k-points) on 16 vCPUs (AMD EPYC).", "Together these used 72 vCPU-minutes."]}}